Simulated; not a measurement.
{"formula": "SrMgPd", "space_group": "P4/nmm", "property": "optical response and colour of a metal", "method": {"name": "r²SCAN", "program": "dft", "known_error": "In our tests on 21 metals, its reflectance near 633 nm missed the measured one by 4 percentage points in the median, but by 19 to 28 in copper, TiN and AuAl₂, and in an earlier test by 38 in VN."}, "notes": ["The spectrum is that of independent particles, without local fields or spin–orbit coupling. The free electrons' damping isn't calculated, but taken as 0.1 eV. The transitions between bands are smeared by 0.1 eV, and their lifetimes, which would smooth peaks and dips, are left out.", "A reflectance is a flat surface's at normal incidence, and the colour is that of its mirror reflection in daylight. They and ε are means over polarisations. The film is free-standing and has that mean ε, and the sunlight is AM1.5G. The sphere is far smaller than the wavelength, and a value for a range is a mean over photon energy.", "The lowest plasmon is taken as the first energy at which ε₁ rises through zero with an ε₂ under 2, or under 5 if that zero is sharp. The strongest peak of energy loss can lie far higher."], "caution": "The crystal's structure or ground state is in some doubt; see the notes after the results.", "structure": {"origin_choice": 2, "cell": {"a": 4.395, "c": 7.951}, "sites": [["Sr", "2c", 0.25, 0.25, 0.3437], ["Mg", "2a", 0.75, 0.25, 0], ["Pd", "2c", 0.25, 0.25, 0.7925]], "relaxed_in": "r²SCAN", "starting_structure": "a calculated one from the Alexandria database"}, "values": {"unscreened_plasma_energy_of_free_electrons_eV": 3.92, "least_unscreened_plasma_energy_over_polarisations_eV": 2.77, "polarisation_of_plasmon_and_onset": "across c", "lowest_plasmon_eV": 6.49, "interband_onset_eV": null, "reflectance_percent": {"450 nm": 49, "550 nm": 62, "633 nm": 70, "650 nm": 71}, "permittivity_at_633_nm": {"ε1": -9.8, "ε2": 8.9}, "interband_ε2": {"0.5 eV": 61, "0.75 eV": 34, "1 eV": 43, "1.25 eV": 36, "1.5 eV": 20, "2 eV": 8.7, "3 eV": 6.8, "5 eV": 2.6}, "plasmonic_quality_−ε1/ε2_at_633_nm": 1.1, "colour_CIELAB": {"L*": 83, "a*": 4, "b*": 12, "C*": 13}, "sunlight_absorbed_by_an_opaque_piece_percent": 32, "daylight_through_a_10_nm_film_percent": 45, "width_of_hyperbolic_range_eV": 0.0, "absorption_of_a_small_sphere_in_water_um2_per_um3": {"400 to 700 nm": 33, "700 to 1350 nm": 4.0}, "mean_interband_ε2_from_800_to_2500_nm": 37}, "ground_state": {"method": "r²SCAN", "program": "dft", "energy_above_hull_meV_per_atom": 8, "magnetic_order": "none"}, "notes_on_the_results": {"notes": ["The free electrons' plasma energy is 3.92 eV (4.4 across c and 2.8 along c). The plasmon is given for light polarised across c, where the crystal conducts best. With the transitions between bands, the lowest plasmon lies at 6.49 eV, where that polarisation's ε₁ rises through zero and ε₂, with the free electrons' part, is 1.5. By axis, the lowest plasmons are: 6.49 eV across c and 6.87 eV (a zero at 0.55 eV is too damped) along c.", "Up to 8 eV, the mean ε₂ of the transitions between bands has a local peak of 47 at 1.1 eV. For light polarised across c, the ε₂ of the transitions between bands is already over 1 at 0.3 eV, the lowest energy that is looked at, so no onset is given. A clear window, in which it stays under 1 just above the plasmon, is looked for only where the plasmon lies under 5 eV.", "At 633 nm, by axis, ε is −11 + 7.2i across c and −7.1 + 12i along c. Depending on the polarisation, it reflects 75% across c and 60% along c, a contrast of 15 points.", "The absorption of a small sphere of it in water has no strong, clear peak between 0.5 and 5 eV, but rises to 143 μm² per μm³ by 5 eV. The sphere's plasmon needs ε₁ near −3.5 and a small ε₂.", "From 0.56 eV to 1.08 eV, ε₁ is negative for one polarisation and positive for another, and that is the widest of several such stretches. But to count as hyperbolic it has to be larger in size than ε₂ in both, and no such range is 0.05 eV wide. Within that stretch it comes nearest at 0.87 eV, where ε is −17 + 36i across c and 20 + 43i along c.", "The remaining notes are on the crystal's structure and ground state.", "The crystal lies 8 meV per atom above another structure of this formula, one built by analogy with a form of SrMgPt, in space group Pnma."]}, "run_times": {"this_property": ["r²SCAN single point with independent-particle optics (6 atoms, 384 k-points, 192-point k-mesh for the optics, 103 bands, k·p interpolation between the k-points): 93 s on 4 vCPUs (Intel Xeon)."]}}